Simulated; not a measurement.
{"formula": "Y3Cu6Sn5", "space_group": "Immm", "property": "Bader charges", "method": {"name": "r²SCAN, with Bader's analysis of the density", "program": "our DFT code", "known_error": "In our tests on over 100 crystals, our DFT code's and VASP's mean charges of an element differed by 0.01 e in the median, and by about 0.3 e at most, in perchlorates, where our DFT code's match a calculation with all the electrons."}, "notes": ["Sites are numbered by element in the order of the structure's list, and are given only where an element's atoms differ by 0.05 e or more.", "A Bader charge is not an oxidation state: in a salt it's usually smaller, and in an alloy it also counts how the atoms share the space.", "Our own script averages the atoms' charges, and gives any maximum of the density on a bond between two like atoms of a non-metal or metalloid to those atoms.", "Electrons between the atoms, as in an electride, count as an atom's unless the density has a maximum there.", "The values leave out spin–orbit coupling.", "The remaining notes are on the crystal's structure and ground state.", "r²SCAN puts grey tin, the reference for Sn, about 0.1 eV per atom too far below white tin, the metal (against the real difference in Mehl et al., arXiv:2010.07168). So a metal's formation energy can be about 0.1 eV too high for each Sn atom, as our fit to measured intermetallics also finds, with a wide scatter. That changes its energy above the hull only where elemental Sn is a competing phase."], "values": {"mean_charges_e": {"Y": 1.64, "Cu": -0.37, "Sn": -0.54}, "charges_of_unlike_sites_e": {"Cu1": -0.28, "Cu2": -0.42, "Sn1": -0.36, "Sn2": -0.58}, "mean_basin_volumes_Å3": {"Y": 16.3, "Cu": 15.8, "Sn": 25.3}}, "structure": {"cell": {"a": 4.277, "b": 9.892, "c": 12.757}, "sites": [["Y", "2a", 0, 0, 0], ["Y", "4i", 0, 0, 0.3124], ["Cu", "4h", 0, 0.1945, 0.5], ["Cu", "8l", 0, 0.2868, 0.1267], ["Sn", "2d", 0.5, 0, 0.5], ["Sn", "8l", 0, 0.3523, 0.3358]], "relaxed_in": "r²SCAN", "starting_structure": "a calculated one from the Alexandria database"}, "ground_state": {"method": "r²SCAN", "program": "our DFT code", "energy_above_hull_meV_per_atom": 20, "magnetic_order": "none"}, "run_times": {"this_property": ["Our DFT code, r²SCAN single point with Bader charges (14 atoms, 324 k-points): 20 s on 16 vCPUs (AMD EPYC)."]}}